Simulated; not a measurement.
{"formula": "C20H24F6N6O2Si", "space_group": "P-1", "property": "effective masses", "method": {"name": "r²SCAN+rVV10 without spin–orbit coupling or phonons, as the bare bands' conductivity masses, averaged over each edge's carriers at 300 K", "program": "The DFT code and BoltzTraP2 26.3.1"}, "notes": ["A carrier's mass is the harmonic mean over directions.", "The distance to the next band is the least at one k-point, among the states within 0.1 eV of the edge.", "Values are capped at 50 mₑ. A heavier mass is only rough, and the interpolation's noise can make it far too light.", "Coordinates of k are in the reciprocal axes of the conventional cell.", "The remaining notes are on the crystal's structure and ground state.", "In a crystal of molecules, the gap in r²SCAN+rVV10 was typically 35 to 45% narrower than by G₀W₀ in our tests."], "structure": {"cell": {"a": 6.96, "b": 9.031, "c": 9.649, "alpha": 117.75, "beta": 97.51, "gamma": 100.19}, "sites": [["N", "2i", 0.1749, 0.9953, 0.3929], ["N", "2i", 0.1919, 0.7855, 0.4698], ["N", "2i", 0.3745, 0.1204, 0.6541], ["H", "2i", -0.0087, 0.3551, 0.2705], ["H", "2i", 0.0612, 0.2668, 0.8766], ["H", "2i", 0.1107, 0.0176, 0.3049], ["H", "2i", 0.1502, 0.5743, 0.9344], ["H", "2i", 0.2152, 0.6051, 0.5377], ["H", "2i", 0.2745, 0.3076, 0.4315], ["H", "2i", 0.2845, 0.8856, 0.5798], ["H", "2i", 0.333, 0.8901, 0.8503], ["H", "2i", 0.3672, 0.4631, 0.0833], ["H", "2i", 0.4526, 0.7625, 0.1146], ["H", "2i", 0.4441, 0.0802, 0.1568], ["H", "2i", 0.4909, 0.573, 0.6896], ["Si", "1a", 0, 0, 0], ["C", "2i", 0.0052, 0.3026, 0.7894], ["C", "2i", 0.0237, 0.488, 0.2958], ["C", "2i", 0.0534, 0.4709, 0.8196], ["C", "2i", 0.1227, 0.8288, 0.36], ["C", "2i", 0.1462, 0.6201, 0.4397], ["C", "2i", 0.2997, 0.1405, 0.5314], ["C", "2i", 0.3386, 0.3007, 0.5363], ["C", "2i", 0.4589, 0.4446, 0.6769], ["C", "2i", 0.4628, 0.5747, 0.1936], ["C", "2i", 0.4912, 0.2611, 0.789], ["O", "2i", 0.4204, 0.8514, 0.7782], ["F", "2i", 0.0164, 0.9116, 0.8034], ["F", "2i", 0.1927, 0.9211, 0.041], ["F", "2i", 0.1676, 0.1841, 0.0462]], "relaxed_in": "r²SCAN+rVV10", "starting_structure": "a measured one from the Crystallography Open Database"}, "values": {"electron_mass_mₑ": 4.5, "electron_masses_by_direction_mₑ": {"at 3° from [110]": 2.2, "at 12° from [1−10]": 5.4, "at 2° from the normal to the ab plane": 38}, "electron_density_of_states_mass_mₑ": 5.2, "effective_density_of_conduction_states_at_300_K_per_cm3": 2.9e+20, "conduction_bottom_at": "zone-boundary point k = (0, 0, 0.5)", "distance_to_the_next_conduction_band_eV": 0.16, "hole_mass_mₑ": 5.1, "hole_masses_by_direction_mₑ": {"at 15° from the normal to the ac plane": 2.2, "at 13° from [1−11]": 8.3, "at 19° from [10−1]": "over 50"}, "hole_density_of_states_mass_mₑ": 7.6, "effective_density_of_valence_states_at_300_K_per_cm3": 5.2e+20, "valence_top_at": "near k = (0.24, 0.47, −0.22)", "distance_to_the_next_valence_band_eV": 0.06}, "ground_state": {"method": "r²SCAN+rVV10", "program": "dft", "energy_above_hull_meV_per_atom": 182, "magnetic_order": "none"}, "notes_on_the_results": {"notes": ["Holes, whose edge lies at a point near k = (0.24, 0.47, −0.22): 2.16 mₑ at 15° from the normal to the ac plane, 8.31 at 13° from [1−11] and 120 at 19° from [10−1], with a harmonic mean of 5.08. Their density-of-states mass, with all bands and valleys, is 7.58 mₑ. At the edge's own wavevector, the next band lies 0.29 eV lower. Among the states within 0.1 eV of the edge, that vertical distance falls to about 0.06 eV."], "on_the_method": {"known_error": "We have no test on crystals of molecules or on bands as narrow as its electrons' and holes', whose masses depend strongly on the functional, and whose real carriers often hop as small polarons."}}, "run_times": {"this_property": ["r²SCAN+rVV10 single point with band energies, 6 runs (59 atoms, 24 k-points): from 8 s (bands at 1 k-point) to 45 s (bands at 320 k-points) on 16 vCPUs (AMD EPYC), summing to 2.7 min.", "BoltzTraP2, band interpolation and Boltzmann transport (59 atoms, 4 bands, 377 irreducible k-points): 4 s on 4 vCPUs (AMD EPYC).", "Together these used 44 vCPU-minutes."]}}